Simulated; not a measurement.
{"formula": "Ag2NbV2S6", "space_group": "P-1", "property": "magnetic ground state among collinear orders", "method": {"name": "r²SCAN", "program": "dft", "known_error": "On insulators without a U in our tests, it told rightly whether a magnet has a net moment or is an antiferromagnet in 124 of 135, missed measured ordered moments by 0.4 μB on average, and gave an order to 9 of 22 that really have none. Its competing phases and elements may have used any of our builds. Put on one zero, their energies agreed within 0.13 meV per atom in nine of ten, but about one magnetic run in fifty ended in another state."}, "notes": ["The moments are spins alone, and a site's is that within a sphere whose radius is about 0.4 of its atom's shortest bond.", "A label such as S3 counts that element's sites, in the structure's order."], "caution": "Some of these results are doubtful; see the notes after them.", "structure": {"cell": {"a": 5.962, "b": 5.963, "c": 7.341, "alpha": 82.71, "beta": 74.25, "gamma": 60.03}, "sites": [["Ag", "2i", 0.2446, 0.2403, 0.4655], ["Nb", "1a", 0, 0, 0], ["V", "2i", 0.3445, 0.3537, 0.9975], ["S", "2i", 0.0759, 0.334, 0.8013], ["S", "2i", 0.2697, 0.0024, 0.1959], ["S", "2i", 0.4052, 0.6641, 0.7875]], "relaxed_in": "r²SCAN", "starting_structure": "a calculated one from the Alexandria database"}, "values": {"magnetic_order": "antiferromagnetic", "kind_of_order_is_decided_in_this_method": true, "net_moment_μB_per_formula_unit": 0.0, "site_moments_μB": {"V": [1.71, -1.71], "S3": [0.04, -0.04]}, "list_of_orders": [{"order": "the ground state's order (spins opposed in none of the V–V pairs at 3.13 Å, all at 3.56 Å, none at 3.66 Å, all at 7.20 Å and none at 7.24 Å)", "energy_meV_per_magnetic_atom": -96}, {"order": "spins opposed in none of the V–V pairs at 3.13 Å, all at 3.56 Å, none at 3.66 Å, all at 7.20 Å and all at 7.24 Å", "energy_meV_per_magnetic_atom": -95}, {"order": "spins opposed in none of the V–V pairs at 3.13 Å, none at 3.56 Å, all at 3.66 Å, all at 7.20 Å and all at 7.24 Å", "energy_meV_per_magnetic_atom": -78}, {"order": "spins opposed in none of the V–V pairs at 3.13 Å, all at 3.56 Å, all at 3.66 Å, none at 7.20 Å and all at 7.24 Å", "energy_meV_per_magnetic_atom": -25}, {"order": "spins opposed in all of the V–V pairs at 3.13 Å, all at 3.56 Å, all at 3.66 Å, all at 7.20 Å and all at 7.24 Å", "energy_meV_per_magnetic_atom": -17.0}, {"order": "parallel spins", "energy_meV_per_magnetic_atom": 0}]}, "ground_state": {"method": "r²SCAN", "program": "dft", "energy_above_hull_meV_per_atom": 50}, "notes_on_the_results": {"notes": ["By their coarse meshes of k-points, the list's energies can be several meV off.", "The crystal's relaxation began in space group C2/m with 11 atoms in the primitive cell, and didn't keep that symmetry.", "Spins are parallel out to 3.13 Å, and opposed in all of the V–V pairs at 3.56 Å and in none at 3.66 Å. The spins form (100) layers 1.6 to 3.5 Å apart, two up and two down.", "This is the lowest state found from 35 collinear starts. The list's distances and energies, per V, are from rougher runs with fewer k-points, on one structure close to the final one. With the two compared states relaxed and with the full k-points, this state lies 42 meV per V below parallel spins. In the list, the lowest state with parallel spins has a net 4.4 μB per formula unit, and the compared run has 4.8. The list leaves out further states, from −8.6 up.", "Calculated moments can open a gap as narrow as this crystal's in one that is really a metal, as r²SCAN's do in TaSe₂, though a real gap may also be wider."]}}